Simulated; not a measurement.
{"formula": "PbCuAsS3", "space_group": "Pmn2_1", "property": "a calculation that gave no result", "of": "an insulator's quasiparticle gap, as photoemission measures it", "method": {"name": "G₀W₀, starting from the crystal as relaxed in r²SCAN", "program": "dft", "settings": {"start": "HSE06"}, "in_general": "One step of many-body perturbation theory corrects a starting functional's band edges for screened exchange and correlation. Excitons, phonons and spin–orbit coupling, which usually lower absorption edges, are left out. Started from r²SCAN it averaged 0.1 eV above 24 simple solids' measured gaps, and started from HSE06 0.3, scattering by 0.2. From r²SCAN, shallow filled d levels left gaps too narrow, by 1.4 eV in CuCl and 0.5 in ZnO, probably partly because our basis is incomplete. The DFT code calculates the quasiparticle levels. Our own scripts extrapolate them in plane waves and k-points, interpolate the corrections onto the crystal's denser bands, and for heavy atoms may estimate spin–orbit coupling from its effect in r²SCAN."}, "notes": ["Its times may leave out other runs that it had begun."], "structure": {"cell": {"a": 7.615, "b": 8.148, "c": 8.954}, "sites": [["Pb", "2a", 0, 0.0485, 0], ["Pb", "2a", 0, 0.419, 0.308], ["Cu", "4b", 0.239, 0.226, 0.7304], ["As", "2a", 0, -0.0002, 0.4667], ["As", "2a", 0, 0.5671, 0.8814], ["S", "2a", 0, 0.2472, 0.5828], ["S", "2a", 0, 0.7177, 0.1], ["S", "4b", 0.2249, 0.0467, 0.3039], ["S", "4b", 0.2279, 0.3953, 0.9373]], "relaxed_in": "r²SCAN", "starting_structure": "a measured one from the Crystallography Open Database"}, "notes_on_the_results": {"notes": ["The GW run didn't finish."]}, "run_times": {"this_calculation": ["G₀W₀@HSE06 quasiparticle energies with their ground state (24 atoms, 4 k-points, 1,394 bands, 100 eV screening cutoff): 42 min on 16 vCPUs (AMD EPYC).", "G₀W₀@HSE06 quasiparticle energies with their ground state, unfinished (24 atoms, 8 k-points, 100 eV screening cutoff): 6.7 h on 16 vCPUs (Intel Xeon).", "Together these used 118 vCPU-hours."]}}